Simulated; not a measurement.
{"formula": "HgAlBr4", "space_group": "P-1", "property": "effective masses", "method": {"name": "r²SCAN+rVV10 without spin–orbit coupling or phonons, as the bare bands' conductivity masses, averaged over each edge's carriers at 300 K", "program": "The DFT code and BoltzTraP2 26.3.1"}, "notes": ["A carrier's mass is the harmonic mean over directions.", "The distance to the next band is the least at one k-point, among the states within 0.1 eV of the edge.", "Spin–orbit coupling on its heavy atoms can change the masses markedly.", "Coordinates of k are in the reciprocal axes of the conventional cell.", "The remaining notes are on the crystal's structure and ground state.", "In a crystal of molecules, the gap in r²SCAN+rVV10 was typically 35 to 45% narrower than by G₀W₀ in our tests."], "caution": "Some of these results are doubtful; see the notes after them.", "structure": {"cell": {"a": 6.634, "b": 6.785, "c": 9.673, "alpha": 77.24, "beta": 84.81, "gamma": 60.18}, "sites": [["Hg", "2i", 0.0888, 0.0416, 0.3803], ["Al", "2i", 0.3448, 0.4295, 0.2572], ["Br", "2i", 0.0212, 0.7803, 0.1773], ["Br", "2i", 0.3302, 0.1381, 0.1666], ["Br", "2i", 0.3398, 0.3283, 0.4994], ["Br", "2i", 0.3246, 0.5604, 0.8247]], "relaxed_in": "r²SCAN+rVV10", "starting_structure": "a calculated one from the Open Quantum Materials Database"}, "values": {"electron_mass_mₑ": 1.1, "electron_masses_by_direction_mₑ": {"at 5° from [01−1]": 0.52, "at 21° from [1−10]": 1.9, "at 21° from a": 3.5}, "electron_density_of_states_mass_mₑ": 1.2, "effective_density_of_conduction_states_at_300_K_per_cm3": 3.5e+19, "conduction_bottom_at": "zone-boundary point k = (0, 0, 0.5)", "distance_to_the_next_conduction_band_eV": 2.26, "hole_mass_mₑ": 3.0, "hole_masses_by_direction_mₑ": {"at 5° from a": 1.5, "at 15° from the normal to the ac plane": 5.2, "at 3° from the normal to the ab plane": 7.4}, "hole_density_of_states_mass_mₑ": 7.1, "effective_density_of_valence_states_at_300_K_per_cm3": 4.7e+20, "valence_top_at": "near k = (0.39, 0.18, 0.19)", "distance_to_the_next_valence_band_eV": 0.21}, "ground_state": {"method": "r²SCAN+rVV10", "program": "dft", "energy_above_hull_meV_per_atom": 0, "magnetic_order": "none"}, "notes_on_the_results": {"notes": ["The remaining notes are on the crystal's structure and ground state.", "The crystal's relaxation moved far from the starting structure."], "on_the_method": {"known_error": "We have no test on crystals of molecules or on bands as narrow as its holes', whose masses depend strongly on the functional, and whose real carriers often hop as small polarons."}}, "run_times": {"this_property": ["r²SCAN+rVV10 single point with band energies, 5 runs (12 atoms, 32 k-points): from 7 s (bands at 74 k-points) to 18 s (bands at 320 k-points) on 16 vCPUs, summing to 62 s.", "r²SCAN+rVV10 single point with band energies (12 atoms, 32 k-points, bands at 1 k-point): 10 s on 4 vCPUs (Intel Xeon).", "BoltzTraP2, band interpolation and Boltzmann transport (12 atoms, 6 bands, 588 irreducible k-points): 6 s on 4 vCPUs (AMD EPYC).", "Together these used 18 vCPU-minutes."]}}